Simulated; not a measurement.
{"formula": "Ho2InGe2", "space_group": "P4/mbm", "property": "plasma frequency and Fermi velocity", "method": {"name": "r²SCAN", "program": "Our DFT code and BoltzTraP2 26.3.1", "known_error": "In our tests on 28 metals, its plasma frequencies missed the measured ones by 13% in the median and were mostly too high, most of all in the magnets Fe and FeSn, at 1.7 and 2.6 times the measured."}, "notes": ["BoltzTraP2 interpolated the bands from 1555 irreducible k-points. The sums over the Fermi surface are at 300 K, without spin–orbit coupling. The plasma frequency is Drude's, unscreened. All electrons are taken to have one mean free path λ, which isn't calculated. Correlations that make electrons heavier are left out.", "The remaining notes are on the crystal's structure and ground state.", "Ho is calculated as trivalent, with its 4f electrons held in the core, so their moment and levels are left out. Its PAW file is pslibrary's, regenerated with an added f projector that was set by agreement with VASP."], "structure": {"cell": {"a": 7.328, "c": 4.153}, "sites": [["Ho", "4g", 0.1786, 0.6786, 0], ["In", "2b", 0, 0, 0.5], ["Ge", "4h", 0.3788, 0.8788, 0.5]], "relaxed_in": "r²SCAN", "starting_structure": "a measured one from the Crystallography Open Database"}, "values": {"plasma_frequency_eV": 3.75, "rms_fermi_velocity_1e5_m_per_s": 5.33, "resistivity_times_mean_free_path_1e-16_ohm_m2": 19.4, "lowest_plasma_frequency_eV": 3.6, "highest_plasma_frequency_eV": 4.02, "resistivity_times_mean_free_path_along_best_axis_1e-16_ohm_m2": 16.3, "resistivity_times_mean_free_path_along_worst_axis_1e-16_ohm_m2": 21.5}, "ground_state": {"method": "r²SCAN", "program": "our DFT code", "energy_above_hull_meV_per_atom": 5, "magnetic_order_without_4f_moments": "none"}, "notes_on_the_results": {"notes": ["The plasma frequency is 3.60 eV in the ab plane and 4.02 along c, with a root mean square of 3.75. On their own k-mesh, these sums have 0.42 states per eV and atom at the Fermi level.", "The resistivity times λ is 21.5 × 10⁻¹⁶ Ω m² in the ab plane and 16.3 along c, with a harmonic mean of 19.4."]}, "run_times": {"this_property": ["Our DFT code, r²SCAN single point with band energies (10 atoms, 192 k-points, bands at 48 k-points): 19 s on 4 vCPUs (AMD EPYC).", "Our DFT code, r²SCAN single point with band energies, 8 runs (10 atoms, 192 k-points): from 15 s (bands at 110 k-points) to 48 s (bands at 1,555 k-points) on 16 vCPUs (AMD EPYC), summing to 2.7 min.", "BoltzTraP2, band interpolation and Boltzmann transport, 5 runs (10 atoms, 4 bands): from 3 s (48 irreducible k-points) to 16 s (1,555 irreducible k-points) on 4 vCPUs (Intel Xeon), summing to 33 s.", "Together these used 47 vCPU-minutes."]}}